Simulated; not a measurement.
{"material": "amorphous Be₀.₇Nb₀.₃O₁.₄₅ on Si", "family": "amorphous insulators on silicon, germanium and other cubic channels", "design": {"channel": "Si", "host": "Be", "guest": "Nb", "share": 0.3, "nitrogen": 0}, "what": "one cell of amorphous Be₀.₇Nb₀.₃O₁.₄₅", "formula": "Be37Nb16O77", "method": "Quenched from the melt with the learned potential PET-MAD, which also gave the vibrations, and relaxed with its cell in r²SCAN (our DFT code). The gap with vibrations is from one snapshot, so its difference from the gap at rest is noisy. A gap is at Γ. It passes over one filled level for every 20 anions, and up to as many empty ones that are spread over fewer than ten atoms. The optical permittivity is from r²SCAN in VASP.", "check_against_measurements": {"summary": "This method failed its check, against internal photoemission from one group on 12 channels and photoemission from seven groups on silicon. Between channels, a change in the insulator's conduction edge over the channel's valence edge was 0.68 eV off (root mean square), where 0.5 was allowed and predicting no change gives 0.70. A change of insulator was 0.69 eV off for electrons, against 0.64, and 0.87 for holes, against 0.92. Without silica, both were about twice as far off as predicting no change. Against internal photoemission, the conduction edges of insulators other than silica lay 0.5 eV too low on silicon, on average, and 0.5 eV too high on germanium. Barriers for holes were 0.7 eV too high on average, and Al₂O₃'s and HfO₂'s on silicon 0.9 to 2.3 eV too high. Nine of the alloy channels weren't compared, SiGe among them. The channel's gap, which the barrier for electrons subtracts, is unchecked, as are the density, the permittivity and the bonds.", "properties": {}}, "caveats": ["By our own rule, a cell is partly crystallised if its cations' strongest Bragg peak is over half a perfect crystal's. Glassy ones have 0.15 to 0.4 of it, and some lie between.", "The hybrid's gaps of these glasses can miss those of real films by about 2 eV either way. Silica's is 9.9 eV against a measured 8.9 (Afanas'ev and Stesmans, 2000)."], "quench_ps": 14.7, "partly_crystallised": false, "density_g_cm3": 3.159, "optical_permittivity_zz": 3.102, "gap_ev": {"r2scan": 3.842, "hse06": 4.924, "dielectric_dependent_pbe0": 6.383, "dielectric_dependent_pbe0_with_vibrations": 6.013}, "cations": {"Be": {"anions_around": 3.568, "median_bond_angstrom": 1.592}, "Nb": {"anions_around": 5.5, "median_bond_angstrom": 1.962}}, "largest_force_left_ev_angstrom": 0.042, "structure_from_learned_potential": {"lattice_angstrom": [[11.709, 0.0, 0.0], [0.0, 11.709, 0.0], [0.0, 0.0, 11.709]], "sites_fractional": [["O", 0.9823, 0.6842, 0.9385], ["Be", 0.0294, 0.8117, 0.8971], ["Be", 0.8018, 0.4401, 0.822], ["O", 0.131, 0.0757, 0.7882], ["O", 0.2485, 0.5261, 0.5015], ["O", 0.026, 0.3869, 0.2527], ["O", 0.0103, 0.2264, 0.4466], ["O", 0.993, 0.635, 0.4467], ["Be", 0.008, 0.0359, 0.7664], ["O", 0.1947, 0.6327, 0.0114], ["Be", 0.0707, 0.5804, 0.9658], ["O", 0.2117, 0.4389, 0.1804], ["O", 0.4713, 0.3089, 0.8904], ["Nb", 0.2171, 0.7863, 0.02], ["O", 0.5332, 0.0998, 0.819], ["O", 0.9268, 0.996, 0.3784], ["O", 0.0815, 0.8883, 0.0019], ["Nb", 0.9232, 0.336, 0.3618], ["Be", 0.2499, 0.7408, 0.2715], ["O", 0.4122, 0.4291, 0.0635], ["O", 0.6717, 0.3824, 0.7861], ["O", 0.1758, 0.8046, 0.1827], ["Nb", 0.696, 0.5034, 0.2162], ["O", 0.8545, 0.3678, 0.9265], ["O", 0.1865, 0.7329, 0.6458], ["Be", 0.1866, 0.6493, 0.7837], ["O", 0.7847, 0.7534, 0.3943], ["O", 0.6934, 0.8059, 0.7462], ["Be", 0.4964, 0.8538, 0.0359], ["Be", 0.9441, 0.2667, 0.913], ["Be", 0.6969, 0.2994, 0.6632], ["Nb", 0.6426, 0.688, 0.8527], ["O", 0.9398, 0.1456, 0.8432], ["O", 0.4773, 0.7688, 0.5946], ["Be", 0.2138, 0.8344, 0.7283], ["O", 0.7481, 0.9727, 0.973], ["Be", 0.9246, 0.3942, 0.0502], ["Be", 0.601, 0.3518, 0.895], ["O", 0.5978, 0.9064, 0.394], ["Be", 0.856, 0.6593, 0.9357], ["O", 0.2712, 0.9421, 0.6929], ["O", 0.1453, 0.1877, 0.2305], ["Be", 0.0718, 0.499, 0.1765], ["Be", 0.5345, 0.4841, 0.0359], ["Be", 0.3714, 0.509, 0.4659], ["O", 0.3287, 0.0604, 0.9006], ["O", 0.1442, 0.0067, 0.5078], ["Nb", 0.6635, 0.9995, 0.1123], ["O", 0.5965, 0.0926, 0.2428], ["Be", 0.6236, 0.079, 0.7116], ["O", 0.0371, 0.4708, 0.0463], ["O", 0.6406, 0.489, 0.3724], ["O", 0.8512, 0.5033, 0.3232], ["Be", 0.5332, 0.5645, 0.3963], ["O", 0.4768, 0.5615, 0.5165], ["Be", 0.4593, 0.0453, 0.9151], ["Nb", 0.4051, 0.496, 0.816], ["Be", 0.8762, 0.3709, 0.6337], ["Be", 0.3602, 0.3355, 0.9799], ["Be", 0.7577, 0.4414, 0.9942], ["O", 0.331, 0.1645, 0.6974], ["Nb", 0.8913, 0.6662, 0.313], ["O", 0.753, 0.6613, 0.2048], ["O", 0.6347, 0.4011, 0.0059], ["O", 0.8152, 0.4509, 0.1155], ["O", 0.5787, 0.5954, 0.7133], ["O", 0.892, 0.4625, 0.7291], ["O", 0.4629, 0.4027, 0.6936], ["O", 0.5739, 0.9914, 0.6268], ["Be", 0.2598, 0.9778, 0.5648], ["Nb", 0.1553, 0.6498, 0.5147], ["O", 0.3327, 0.6574, 0.2125], ["O", 0.1228, 0.1151, 0.0088], ["O", 0.9635, 0.2565, 0.0655], ["O", 0.8229, 0.2559, 0.6648], ["Be", 0.0502, 0.008, 0.0571], ["O", 0.6744, 0.4087, 0.584], ["O", 0.7565, 0.1448, 0.1105], ["O", 0.596, 0.2065, 0.651], ["O", 0.7759, 0.7614, 0.9296], ["O", 0.2098, 0.7367, 0.395], ["O", 0.5568, 0.5508, 0.1531], ["O", 0.1051, 0.5351, 0.8305], ["O", 0.5801, 0.8441, 0.1497], ["O", 0.5148, 0.5576, 0.9165], ["Be", 0.0096, 0.5181, 0.7369], ["O", 0.9567, 0.0292, 0.145], ["Nb", 0.0044, 0.0693, 0.4903], ["O", 0.0351, 0.6227, 0.2165], ["Be", 0.8994, 0.1515, 0.1366], ["Be", 0.8591, 0.1433, 0.7238], ["O", 0.5517, 0.6857, 0.3397], ["O", 0.2838, 0.4092, 0.8809], ["Be", 0.6041, 0.461, 0.6826], ["O", 0.7639, 0.9256, 0.2175], ["O", 0.8735, 0.2136, 0.2608], ["O", 0.3157, 0.6105, 0.7691], ["O", 0.7666, 0.5586, 0.9038], ["O", 0.628, 0.337, 0.212], ["Nb", 0.7008, 0.2119, 0.2573], ["Be", 0.9649, 0.534, 0.5301], ["Be", 0.0821, 0.163, 0.873], ["O", 0.9466, 0.0599, 0.6432], ["Nb", 0.3552, 0.5051, 0.1976], ["O", 0.364, 0.9716, 0.4873], ["Be", 0.9064, 0.9445, 0.2446], ["Be", 0.6868, 0.3997, 0.4581], ["Be", 0.2548, 0.126, 0.9846], ["O", 0.7493, 0.2954, 0.4003], ["O", 0.9494, 0.9011, 0.8171], ["O", 0.0804, 0.3002, 0.8823], ["Nb", 0.6517, 0.794, 0.2932], ["Be", 0.0568, 0.7519, 0.2006], ["O", 0.5221, 0.9918, 0.0185], ["O", 0.363, 0.8301, 0.0291], ["Be", 0.5109, 0.646, 0.6083], ["O", 0.5489, 0.7769, 0.9312], ["Nb", 0.1294, 0.2739, 0.1156], ["O", 0.916, 0.4151, 0.514], ["Nb", 0.7877, 0.9118, 0.8321], ["O", 0.9515, 0.8109, 0.2463], ["Be", 0.1497, 0.4088, 0.8674], ["Nb", 0.5003, 0.9065, 0.5248], ["O", 0.4107, 0.4705, 0.343], ["O", 0.7518, 0.0483, 0.7503], ["Nb", 0.4621, 0.2283, 0.7395], ["Be", 0.2613, 0.0531, 0.7736], ["O", 0.0526, 0.5561, 0.6221], ["O", 0.1656, 0.7771, 0.8425], ["O", 0.2819, 0.2454, 0.0386]]}, "structure_after_r2scan": {"lattice_angstrom": [[11.708, -0.154, -0.045], [-0.154, 11.52, 0.065], [-0.045, 0.065, 11.899]], "sites_fractional": [["O", 0.9802, 0.6824, 0.9343], ["Be", 0.0291, 0.8122, 0.8957], ["Be", 0.7999, 0.439, 0.8215], ["O", 0.1282, 0.0785, 0.7901], ["O", 0.252, 0.5233, 0.5051], ["O", 0.0275, 0.3951, 0.2592], ["O", 0.0134, 0.2296, 0.4499], ["O", 0.999, 0.635, 0.4448], ["Be", 0.0057, 0.0363, 0.7647], ["O", 0.1921, 0.6332, 0.011], ["Be", 0.0683, 0.5808, 0.9647], ["O", 0.2146, 0.4359, 0.175], ["O", 0.4677, 0.3092, 0.8865], ["Nb", 0.217, 0.7886, 0.0189], ["O", 0.5284, 0.0952, 0.8177], ["O", 0.9275, 0.9999, 0.3809], ["O", 0.0792, 0.8864, 0.0032], ["Nb", 0.9252, 0.3378, 0.3643], ["Be", 0.2545, 0.7386, 0.2681], ["O", 0.4138, 0.4263, 0.0624], ["O", 0.6681, 0.3798, 0.7844], ["O", 0.1822, 0.8065, 0.181], ["Nb", 0.6995, 0.5046, 0.2179], ["O", 0.8525, 0.3673, 0.9272], ["O", 0.1913, 0.7348, 0.6438], ["Be", 0.1884, 0.6493, 0.7854], ["O", 0.7885, 0.7557, 0.3947], ["O", 0.6945, 0.8057, 0.7494], ["Be", 0.4983, 0.8525, 0.0371], ["Be", 0.9417, 0.2673, 0.9118], ["Be", 0.6932, 0.297, 0.6634], ["Nb", 0.64, 0.6874, 0.8562], ["O", 0.9364, 0.1463, 0.8426], ["O", 0.4704, 0.7638, 0.589], ["Be", 0.2144, 0.8351, 0.7281], ["O", 0.75, 0.9739, 0.9754], ["Be", 0.9221, 0.394, 0.0506], ["Be", 0.5989, 0.348, 0.8927], ["O", 0.5963, 0.9045, 0.3953], ["Be", 0.8538, 0.6585, 0.9342], ["O", 0.2707, 0.9466, 0.6949], ["O", 0.144, 0.193, 0.2254], ["Be", 0.0671, 0.5029, 0.177], ["Be", 0.5371, 0.4788, 0.0358], ["Be", 0.3722, 0.5044, 0.4636], ["O", 0.3255, 0.0609, 0.9018], ["O", 0.1442, 0.0109, 0.5132], ["Nb", 0.6647, 0.9994, 0.1116], ["O", 0.5952, 0.0878, 0.2401], ["Be", 0.6187, 0.0757, 0.7142], ["O", 0.0356, 0.472, 0.0489], ["O", 0.6415, 0.4827, 0.3707], ["O", 0.8506, 0.5033, 0.3225], ["Be", 0.5348, 0.5574, 0.3945], ["O", 0.4815, 0.5546, 0.5139], ["Be", 0.456, 0.0441, 0.9167], ["Nb", 0.4088, 0.4972, 0.8118], ["Be", 0.8692, 0.3748, 0.6322], ["Be", 0.3599, 0.3363, 0.9765], ["Be", 0.7557, 0.4398, 0.9935], ["O", 0.3251, 0.1664, 0.6953], ["Nb", 0.8951, 0.6706, 0.3148], ["O", 0.7585, 0.6657, 0.2067], ["O", 0.6334, 0.3945, 0.0027], ["O", 0.8139, 0.4543, 0.1129], ["O", 0.5717, 0.5932, 0.7141], ["O", 0.89, 0.4639, 0.7289], ["O", 0.4598, 0.4002, 0.6907], ["O", 0.5755, 0.9845, 0.6294], ["Be", 0.2614, 0.9849, 0.569], ["Nb", 0.1625, 0.6499, 0.5142], ["O", 0.3363, 0.6559, 0.2096], ["O", 0.1193, 0.1148, 0.007], ["O", 0.9623, 0.2578, 0.0675], ["O", 0.8185, 0.2558, 0.6648], ["Be", 0.0473, 0.007, 0.0576], ["O", 0.6752, 0.409, 0.584], ["O", 0.7582, 0.1456, 0.1148], ["O", 0.5908, 0.2037, 0.6499], ["O", 0.7746, 0.7615, 0.9337], ["O", 0.2179, 0.7325, 0.3914], ["O", 0.5616, 0.5478, 0.1502], ["O", 0.1049, 0.5358, 0.8298], ["O", 0.5808, 0.842, 0.1508], ["O", 0.5176, 0.5566, 0.9163], ["Be", 0.01, 0.5182, 0.7352], ["O", 0.9579, 0.0311, 0.1467], ["Nb", 0.0045, 0.0708, 0.4944], ["O", 0.0343, 0.6273, 0.2147], ["Be", 0.9003, 0.1535, 0.1398], ["Be", 0.8561, 0.1431, 0.7238], ["O", 0.557, 0.6793, 0.3371], ["O", 0.2847, 0.4109, 0.879], ["Be", 0.6017, 0.4589, 0.6799], ["O", 0.7662, 0.9263, 0.2197], ["O", 0.8745, 0.216, 0.2633], ["O", 0.3181, 0.6137, 0.7717], ["O", 0.7637, 0.5572, 0.9012], ["O", 0.6345, 0.3343, 0.2107], ["Nb", 0.7017, 0.2082, 0.2613], ["Be", 0.9684, 0.5352, 0.5296], ["Be", 0.0784, 0.1628, 0.8748], ["O", 0.9434, 0.0609, 0.6443], ["Nb", 0.3599, 0.5026, 0.1952], ["O", 0.3652, 0.978, 0.4927], ["Be", 0.9083, 0.9487, 0.2476], ["Be", 0.6891, 0.3967, 0.4592], ["Be", 0.2514, 0.1253, 0.9831], ["O", 0.7492, 0.2905, 0.4034], ["O", 0.9491, 0.9019, 0.8182], ["O", 0.0792, 0.3021, 0.8861], ["Nb", 0.6548, 0.7959, 0.2953], ["Be", 0.0605, 0.7586, 0.2013], ["O", 0.5231, 0.9939, 0.0191], ["O", 0.3653, 0.8282, 0.0266], ["Be", 0.5094, 0.6419, 0.6052], ["O", 0.5507, 0.7804, 0.9315], ["Nb", 0.131, 0.2786, 0.1102], ["O", 0.9111, 0.4174, 0.514], ["Nb", 0.7881, 0.9134, 0.8364], ["O", 0.9583, 0.8174, 0.2507], ["Be", 0.1513, 0.4108, 0.8652], ["Nb", 0.4987, 0.906, 0.5243], ["O", 0.4097, 0.4683, 0.3416], ["O", 0.7472, 0.0494, 0.7543], ["Nb", 0.4592, 0.2261, 0.7387], ["Be", 0.2574, 0.0555, 0.7748], ["O", 0.0554, 0.5545, 0.6215], ["O", 0.1656, 0.7785, 0.8409], ["O", 0.281, 0.245, 0.0353]]}, "run_times": ["r²SCAN and HSE06 on the channel's crystal in our DFT code (8 atoms): 26 s on 16 vCPUs (Intel Xeon).", "melt, quench and vibrations of the glass with PET-MAD, 6 runs (130 atoms): 1,190 to 4,133 s each on 4 vCPUs (AMD EPYC, Intel Xeon).", "r²SCAN relaxation of the glass in our DFT code, 6 runs (130 atoms): 104 to 1,177 s each on 16 vCPUs (AMD EPYC, Intel Xeon).", "levels of the glass in our DFT code, once with HSE06 and twice with dielectric-dependent PBE0, 6 runs (130 atoms): 264 to 456 s each on 16 vCPUs (AMD EPYC, Intel Xeon).", "melt and quench of the insulator on the channel with PET-MAD, 10 runs (234 atoms): 614 to 2,981 s each on 16 vCPUs (AMD EPYC, Intel Xeon).", "r²SCAN relaxation of the stack in our DFT code, 10 runs (234 atoms): 98 to 318 s each on 16 vCPUs (AMD EPYC, Intel Xeon)."]}